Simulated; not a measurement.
{"formula": "CdH2Cl2", "space_group": "C2/m", "property": "spin–orbit splittings at the band edges", "method": {"name": "r²SCAN with spin–orbit coupling", "program": "dft", "known_error": "In our tests on 11 semiconductors with no atom heavier than tellurium, r²SCAN's split-off energies were typically 5% under the measured ones (in Carrier and Wei, arXiv:cond-mat/0403409), while its gaps are usually too narrow, and its spin splittings have had only one test against measurement (Sakano et al., arXiv:1205.3005)."}, "notes": ["The bands, and so the gap, were made self-consistent with spin–orbit coupling, with no atom moved.", "The crystal has an inversion, which with time reversal keeps every level twofold, so no band's spins are split.", "Coordinates of k are in the reciprocal axes of the conventional cell.", "The remaining notes are on the crystal's structure and ground state.", "The gap in r²SCAN+rVV10 is typically 20 to 30% too narrow, by our tests."], "values": {"r²SCAN_gap_without_the_coupling_eV": 4.74, "r²SCAN_gap_with_the_coupling_eV": 4.72, "valence_top_at": "zone-boundary point k = (0, 0, 0.5)", "conduction_bottom_at": "zone-boundary point k = (0, 0, 0.5)", "valence_spin_splitting_meV": 0, "valence_spin_splitting_coefficient_α_eV_Å": 0, "conduction_spin_splitting_meV": 0, "conduction_spin_splitting_coefficient_α_eV_Å": 0}, "structure": {"cell": {"a": 6.625, "b": 3.827, "c": 8.081, "beta": 90.6}, "sites": [["Cd", "2a", 0, 0, 0], ["H", "4i", 0.0556, 0, 0.5068], ["Cl", "4i", 0.331, 0, 0.8217]], "relaxed_in": "r²SCAN+rVV10", "starting_structure": "a calculated one from the Alexandria database"}, "ground_state": {"method": "r²SCAN+rVV10", "program": "dft", "energy_above_hull_meV_per_atom": 11, "magnetic_order": "none"}, "notes_on_the_results": {"notes": ["Without the coupling, neither edge is a threefold level that lies clear of the other bands, so no split-off energy is given."]}, "run_times": {"this_property": ["r²SCAN single point, 2 runs (5 atoms): 7 s (108 k-points) and 11 s (360 k-points) on 4 vCPUs (AMD EPYC).", "r²SCAN single point with band energies, 2 runs (5 atoms, 108 k-points): 3 s (bands at 10 k-points) and 7 s (bands at 147 k-points) on 4 vCPUs (AMD EPYC).", "r²SCAN+SOC single point with band energies (5 atoms, 108 k-points, with a search for the band edges over many further k-points): 5 s on 16 vCPUs (AMD EPYC).", "Together these used 3.2 vCPU-minutes."]}}